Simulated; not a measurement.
{"formula": "C3H3F3NNaO3S", "space_group": "Pnma", "property": "spin–orbit splittings at the band edges", "method": {"name": "r²SCAN with spin–orbit coupling", "program": "dft", "known_error": "In our tests on 11 semiconductors with no atom heavier than tellurium, r²SCAN's split-off energies were typically 5% under the measured ones (in Carrier and Wei, arXiv:cond-mat/0403409), while its gaps are usually too narrow, and its spin splittings have had only one test against measurement (Sakano et al., arXiv:1205.3005)."}, "notes": ["The bands, and so the gap, were made self-consistent with spin–orbit coupling, with no atom moved.", "The crystal has an inversion, which with time reversal keeps every level twofold, so no band's spins are split.", "Coordinates of k are in the reciprocal axes of the conventional cell.", "The remaining notes are on the crystal's structure and ground state.", "The gap in r²SCAN+rVV10 is typically 20 to 30% too narrow, by our tests."], "structure": {"cell": {"a": 19.853, "b": 7.503, "c": 4.81}, "sites": [["Na", "4a", 0, 0, 0], ["C", "4c", 0.1157, 0.25, 0.3592], ["C", "4c", 0.1674, 0.25, 0.5695], ["C", "4c", 0.3328, 0.25, 0.8653], ["O", "4c", 0.4606, 0.25, 0.7554], ["O", "8d", 0.0776, 0.5866, 0.6653], ["N", "4c", 0.0749, 0.25, 0.1881], ["H", "4c", 0.2166, 0.25, 0.4703], ["H", "8d", 0.1617, 0.1314, 0.6983], ["S", "4c", 0.4195, 0.25, 0.0056], ["F", "4c", 0.2873, 0.25, 0.0716], ["F", "8d", 0.1781, 0.6055, 0.2084]], "relaxed_in": "r²SCAN+rVV10", "starting_structure": "a measured one from the Crystallography Open Database"}, "values": {"r²SCAN_gap_without_the_coupling_eV": 6.44, "r²SCAN_gap_with_the_coupling_eV": 6.44, "valence_top_at": "near k = (0.38, 0, 0.5)", "conduction_bottom_at": "near k = (0.42, 0, 0)", "valence_spin_splitting_meV": 0, "valence_spin_splitting_coefficient_α_eV_Å": 0, "conduction_spin_splitting_meV": 0, "conduction_spin_splitting_coefficient_α_eV_Å": 0}, "ground_state": {"method": "r²SCAN+rVV10", "program": "dft", "energy_above_hull_meV_per_atom": 282, "magnetic_order": "none"}, "notes_on_the_results": {"notes": ["Without the coupling, neither edge is a threefold level that lies clear of the other bands, so no split-off energy is given.", "The remaining notes are on the crystal's structure and ground state.", "Its volume ends 5% smaller than in the measured structure from which it began. The calculation leaves out thermal and zero-point expansion."]}, "run_times": {"this_property": ["r²SCAN single point, 2 runs (60 atoms): 10 s (18 k-points) and 20 s (72 k-points) on 16 vCPUs (AMD EPYC).", "r²SCAN single point with band energies, 3 runs (60 atoms, 18 k-points): from 15 s (bands at 10 k-points) to 25 s (bands at 39 k-points) on 16 vCPUs (AMD EPYC), summing to 60 s.", "r²SCAN+SOC single point with band energies (60 atoms, 18 k-points, with a search for the band edges over many further k-points): 51 s on 16 vCPUs (AMD EPYC).", "Together these used 38 vCPU-minutes."]}}